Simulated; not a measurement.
{"step": "CHCCC* → CCCC* + H*", "face": "ScSi(010)", "about": "Part of a network of reactions for the thermal atomic layer deposition of ScSi on itself. The slab was cut from the crystal at rev-vdW-DF2's lattice (a = 3.975, b = 9.870, c = 3.658 Å), and is 7.6 Å thick, with its lowest 50% of atoms held and Sc and Si outermost. In rev-vdW-DF2 it had the lowest surface energy of 26 endings of 9 low-index faces that aren't polar, each in its smallest cell, at chemical potentials midway between those of the film's equilibria with its two neighbouring solids. In rev-vdW-DF2's tests of this slab with Cl, CO and an adatom, a finer k-mesh than the energies' moved an energy of adsorption by up to 0.01 eV (0.6%), a wider cell (where the site was the same) by 0.007 eV (0.3%), and more held layers by 0.02 eV (1.1%), where the percentages are of those energies' mean size. Its low work function can bring the program's warning of density in the vacuum, but 7.5 Å more vacuum moved the energies of HN(CH₃)₂, CH₃ and Br by at most 0.001 eV (0.1% of their binding).", "method": "Plane-wave PAW DFT in our DFT code. rev-vdW-DF2 made the structures and vibrations, from starts that learned potentials proposed, and r²SCAN+rVV10, optB88-vdW and RPBE are single points on those structures. optB88-vdW is close kin to rev-vdW-DF2, so their agreement shows little, and RPBE has no dispersion, so it binds large fragments too weakly. A star marks what is adsorbed. Each fragment is alone in its cell on a clean face, where a film that grows is crowded and rough. Energies are electronic, with no zero-point energy unless they say so. The slab is Sc32Si32, with its lowest 32 atoms held, in a cell of 1.16 nm² by 22.5 Å, with a dipole correction. Its k-mesh is 2×2 shifted for structures and 3×3 for energies, which are extrapolated from a Gaussian smearing of 0.2 eV. Each energy had a search for lower electronic states. rev-vdW-DF2's also tested for a magnet, and the other methods have spin only where it found one. Wavenumbers are with the slab held still, so by the reduced mass the stretch of a bond to one of its atoms is too low, by up to about half where that atom is much the lighter. Reactants and products are each at their lowest found, and apart, from runs that aren't among those timed here. Atoms count as bonded within 1.22 times the sum of their covalent radii plus 0.1 Å, and hollows of different stacking aren't told apart.", "search": "The learned potential PET-MAD began 18 scans and 40 guesses with the bonds half made, and refined the lowest, which it also tried at 24 other places. Another learned potential climbed from 32 copies of the lowest tops. DFT tried 3 of the lowest paths, and a lower one may exist. Moves between sites and conformers are taken to be faster than the step. One calculator jumped between all these structures, which is the likely cause of any warning on its trajectory's energy.", "known_errors": ["Against 15 barriers of small molecules on Ru, Rh, Ir and NiAl, derived from measurements (three are those of functionals that match molecular beams, one of them RPBE), the mean absolute error was 0.41 eV (46% of the mean size) in rev-vdW-DF2, 0.50 (55%) in r²SCAN+rVV10, 0.35 (39%) in optB88-vdW and 0.16 (18%) in RPBE. On average rev-vdW-DF2 put the 7 from the gas 0.56 eV (77%) too low, the 5 splittings on the surface 0.29 eV (31%) too low and the 3 recombinations 0.28 eV (22%) too high. In rev-vdW-DF2, 29 differences between them of over 0.2 eV (0.87 on average) were 58% off, and 86% had the right sign. So rev-vdW-DF2 missed our pass mark (0.2 eV and 25%, with differences under 50% off and 85% right in sign). RPBE met it. Trends between faces are barely tested. No measured case had a halogen, a precursor or a large ligand, or was on Mo or a silicide.", "A random 162 steps were searched again on PET-MAD alone, about three times as hard and from another seed. In rev-vdW-DF2 its top was over 0.1 eV lower (about 14% of a typical barrier) in 24, and that much higher in 11. Only 10 of the lower ones were converged saddles that lead to the products, and those were at most 0.5 eV lower.", "As a test of the program alone, VASP made r²SCAN+rVV10 single points on the same structures for 1099 steps of smaller fragments without spin. Its barriers differed from our DFT code's by a mean 0.004 eV (0.6% of their mean size), and by at most 0.03."], "outcome": "The top is a saddle that was converged on DFT's forces, with a negative curvature along its mode. DFT relaxations from its two sides gave the structures before and after it. Those could stop at 0.05 eV/Å, so either may be a shelf and no true minimum.", "top_above_the_reactants_eV": {"rev-vdW-DF2": 1.19, "r²SCAN+rVV10": 1.28, "optB88-vdW": 1.27, "RPBE": 1.5, "range": "0.31 eV, 24% of their mean size (0.09 eV without RPBE)"}, "reaction_energy_eV": {"rev-vdW-DF2": 0.1, "r²SCAN+rVV10": 0.07, "optB88-vdW": -0.02, "RPBE": 0.02, "range": "0.12 eV, of values near zero (0.12 eV without RPBE)", "signs": "too near zero to tell"}, "rates": {"about": "By transition-state theory, at kT/h over the highest in free energy of the top and the two sides, with no tunnelling, diffusion or count of equivalent paths. Where two fragments meet, a constant is per site, and is to be multiplied by both coverages. The adsorbate's atoms vibrate harmonically on a rigid slab, with imaginary modes and those under 50 cm⁻¹ raised to that, which understates the entropy of what is loosely bound.", "°C": [200, 300, 400], "forward": {"rev-vdW-DF2_zero_point_change_to_the_top_eV": -0.16, "rev-vdW-DF2_prefactor_over_the_top_at_300_°C_per_s": "4.3e+12", "log10_rate_constant_per_s": {"rev-vdW-DF2": [1.6, 3.6, 5.0], "r²SCAN+rVV10": [0.6, 2.8, 4.3], "optB88-vdW": [0.7, 2.9, 4.4], "RPBE": [-1.7, 0.8, 2.6], "range": [3.3, 2.8, 2.4], "range_without_RPBE": [1.0, 0.8, 0.7]}}, "backward": {"rev-vdW-DF2_zero_point_change_to_the_top_eV": -0.06, "rev-vdW-DF2_prefactor_over_the_top_at_300_°C_per_s": "3.3e+12", "log10_rate_constant_per_s": {"rev-vdW-DF2": [1.4, 3.4, 4.8], "r²SCAN+rVV10": [0.3, 2.4, 4.0], "optB88-vdW": [-0.6, 1.7, 3.3], "RPBE": [-2.7, 0.0, 1.9], "range": [4.1, 3.4, 2.9], "range_without_RPBE": [2.0, 1.7, 1.5]}}}, "in_rev-vdW-DF2": {"apart": {"CHCCC*": "C to 2 Sc and 1 Si; C to 2 Sc; C to 1 Sc (×2)", "CCCC*": "C to 2 Sc (×2); C to 1 Sc (×2)", "H*": "H to 2 Sc"}, "along_the_path": {"before": {"eV_against_the_top_on_the_structures_mesh": -1.0, "parting_C4–H5_Å": 1.11, "bonded": "C to 2 Sc and 1 Si (×2); C to 2 Sc (×2)"}, "top": {"eV_against_the_top_on_the_structures_mesh": 0.0, "parting_C4–H5_Å": 1.68, "bonded": "C to 2 Sc and 1 Si; C to 2 Sc (×2); C to 3 Sc and 1 Si; H to 2 Sc"}, "after": {"eV_against_the_top_on_the_structures_mesh": -0.7, "parting_C4–H5_Å": 2.81, "bonded": "C to 2 Sc and 1 Si (×2); C to 2 Sc (×2); H to 2 Sc"}}, "at_the_top": {"bonds_to_the_slab_Å": {"C1–Si(s)": [1.96], "C1–Sc(s)": [2.23, 2.43], "C2–Sc(s)": [2.34, 2.57], "C3–Sc(s)": [2.34, 2.5], "C4–Si(s)": [1.93], "C4–Sc(s)": [2.57, 2.63, 2.68], "H5–Sc(s)": [1.95, 2.24]}, "own_bonds_Å": {"C1–C2": 1.39, "C2–C3": 1.31, "C3–C4": 1.39}, "bader_charge_e": -3.39, "bader_charges_e": {"C1": -1.16, "C2": -0.42, "C3": -0.44, "C4": -1.0, "H5": -0.38}, "work_function_eV": {"clean": 2.93, "with_it": 3.54}, "d_band_centre_of_the_bonded_atoms_when_clean_eV": 1.38, "largest_move_of_a_slab_atom_Å": 0.44, "wavenumbers_cm-1": "878i 177 198 248 299 353 399 464 481 493 684 879 1226 1289 1730", "structure_Å": "C1 0.00 0.00 1.10; C2 -0.50 -1.22 1.54; C3 -1.43 -2.14 1.52; C4 -2.14 -3.25 1.07; H5 -1.03 -4.46 1.39; Si(s) 0.48 -0.47 -0.74; Sc(s) -2.15 -0.45 0.06; Sc(s) 0.19 2.02 0.17; Sc(s) 0.39 -3.21 0.17; Si(s) -2.08 -3.16 -0.86; Sc(s) -4.54 -3.18 0.15; Sc(s) -1.85 -5.68 0.11"}}, "run_times": ["a search for a fragment's poses with the learned potential PET-MAD (69 atoms): 366 s on 16 vCPUs (AMD EPYC).", "a search for a step's saddles with the learned potential PET-MAD (69 atoms): 1,080 s on 16 vCPUs (AMD EPYC).", "rev-vdW-DF2 search for a saddle and its ends in our DFT code, with the learned potential PET-MAD choosing the steps, 2 runs (69 atoms): 474 to 1,118 s each on 16 vCPUs (AMD EPYC, Intel Xeon).", "rev-vdW-DF2 relaxation of a slab in our DFT code (64 atoms): 66 s on 16 vCPUs (Intel Xeon).", "rev-vdW-DF2 single point on a slab in our DFT code, with a search for lower electronic states, 3 runs (64 to 69 atoms): 38 to 380 s each on 16 vCPUs (AMD EPYC, Intel Xeon).", "r²SCAN+rVV10 single point on a slab in our DFT code, with a search for lower electronic states, 2 runs (64 to 69 atoms): 205 to 267 s each on 16 vCPUs (AMD EPYC, Intel Xeon).", "optB88-vdW single point on a slab in our DFT code, with a search for lower electronic states, 2 runs (64 to 69 atoms): 47 to 73 s each on 16 vCPUs (AMD EPYC, Intel Xeon).", "RPBE single point on a slab in our DFT code, with a search for lower electronic states, 2 runs (64 to 69 atoms): 30 to 60 s each on 16 vCPUs (AMD EPYC, Intel Xeon).", "searches for saddles and their ends with a learned potential, and not DFT (69 atoms): 17 s on one shared H100.", "rev-vdW-DF2 force constants of an adsorbate by finite differences in our DFT code (69 atoms): 339 s on 16 vCPUs (AMD EPYC)."]}